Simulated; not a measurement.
{"formula": "BaSn6Bi2", "space_group": "C2/m", "property": "orbital make-up of the electronic states", "method": {"name": "r²SCAN+rVV10, with Löwdin's projections of the states", "program": "our DFT code", "known_error": "In our tests on 61 crystals, our DFT code and VASP agreed within 0.05 eV on a centre and 1 point on a share nine times in ten, but another choice of orbitals often changes a share by 10 to 60% of itself, and typically moves a centre by 0.1 eV, or by 0.3 for an early metal's d and 0.7 for a metal's p."}, "notes": ["Our DFT code projects the states on free atoms' orbitals, made orthogonal by Löwdin's method, and our own script averages over energy, so counts and shares are approximate.", "A shell's centre is the mean energy of the middle 80% of its filled states, over all its element's atoms, and its marks are the means around their 10% and 90% points. Its count includes its share of the bonds, so a formally empty shell has one too.", "Energies are from the Fermi level, and states are counted down to −17 eV. A shell may have gaps between its marks, so its centre is a mean and needn't be a level. Weight in a distant band can pull a mark far out, and the centre too.", "Densities of states are of both spins, and are converged to about 5%, except beside narrow peaks and in dips. Those at the Fermi level are averaged over about 0.1 eV, so beside a steep edge they take in its tail.", "The rest of the states lies in shells that aren't named, such as most elements' outer s, or in no orbital, as between the atoms. Most metals' empty p shells aren't projected on, so their neighbours' counts and shares take in part of that weight.", "The empty d shell of Ba is projected on for the shares, and not for the counts.", "The d shell of Ba is wide enough to take in part of the neighbours' states, so its weight at the Fermi level can be too high.", "These states are calculated without spin–orbit coupling, which would split Ba 5p, Bi 6p and Sn 5p."], "structure": {"cell": {"a": 7.977, "b": 10.845, "c": 6.711, "beta": 103.07}, "sites": [["Ba", "2a", 0, 0, 0], ["Sn", "4h", 0, 0.1375, 0.5], ["Sn", "8j", 0.1784, 0.2821, 0.2152], ["Bi", "4i", 0.4586, 0, 0.2693]], "relaxed_in": "r²SCAN+rVV10", "starting_structure": "a calculated one from the Alexandria database"}, "values": {"filled_shells": {"Ba 5p": {"electrons_per_atom": 6.0, "centre_eV": -14.08, "lower_mark_eV": -14.1, "upper_mark_eV": -13.6}, "Sn 5s": {"electrons_per_atom": 1.6, "centre_eV": -7.1, "lower_mark_eV": -9.8, "upper_mark_eV": -2.7}, "Sn 5p": {"electrons_per_atom": 2.6, "centre_eV": -2.98, "lower_mark_eV": null, "upper_mark_eV": -0.9}, "Bi 6s": {"electrons_per_atom": 1.8, "centre_eV": -10.87, "lower_mark_eV": -12.2, "upper_mark_eV": -6.3}, "Bi 6p": {"electrons_per_atom": 3.3, "centre_eV": -2.49, "lower_mark_eV": -6.5, "upper_mark_eV": -0.8}}, "states_at_the_fermi_level_per_eV_per_atom": 0.29, "mean_states_per_eV_per_atom_in_ranges_from_the_fermi_level": {"−1.5 to 0 eV": 0.47, "−0.3 to 0 eV": 0.33, "0 to 0.3 eV": 0.32, "0 to 1.5 eV": 0.5}, "shares_at_the_fermi_level_percent": {"Sn 5p": 56, "Bi 6p": 16, "Sn 5s": 15, "Ba 5d": 8, "Bi 6s": 2, "the rest": 4}, "states_at_the_fermi_level_per_eV_per_atom_of_its_element": {"Ba 5d": 0.21, "Sn 5s": 0.065, "Sn 5p": 0.25, "Bi 6s": 0.02, "Bi 6p": 0.21}}, "ground_state": {"method": "r²SCAN+rVV10", "program": "our DFT code", "energy_above_hull_meV_per_atom": 71, "magnetic_order": "none"}, "notes_on_the_results": {"notes": ["Part of Sn 5p lies far down, among the s bands, which pull its lower mark down to −8.2 eV, so that isn't given as a value.", "Within 1.5 eV of the Fermi level the density of states, per eV and atom and averaged over about 0.1 eV, is highest (0.82) at the lower end of that range. Within 1.5 eV of the Fermi level it is lowest (0.29) at −0.05 eV."]}, "run_times": {"this_property": ["Our DFT code, r²SCAN+rVV10 single point with density of states, 2 runs (9 atoms, 6×6×6 k-mesh, 1,210-point k-mesh for the density of states): 44 s each on 16 vCPUs (AMD EPYC).", "Of these, the runs added for the analysis of the shells (methods run: r²SCAN+rVV10) used 12 vCPU-minutes.", "Of these, the runs added for the analysis of the Fermi level (methods run: r²SCAN+rVV10) used 12 vCPU-minutes.", "A calculation may also rest on runs that weren't added for it."]}}